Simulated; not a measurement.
{"formula": "Sr2SnAs2", "space_group": "P4/mbm", "property": "band gap", "method": {"name": "HSE06, without phonons or spin–orbit coupling, but for the values that name the coupling", "program": "dft", "known_error": "In our tests HSE06 closed several narrow gaps, of up to 0.3 eV, and an optical one of 0.75 eV. A zero can also be false where the real crystal has a lower symmetry."}, "structure": {"cell": {"a": 7.833, "c": 4.471}, "sites": [["Sr", "4g", 0.1778, 0.6778, 0], ["Sn", "2b", 0, 0, 0.5], ["As", "4h", 0.3811, 0.8811, 0.5]], "relaxed_in": "r²SCAN+rVV10", "starting_structure": "a calculated one from the Alexandria database"}, "values": {"band_gap_eV": 0.0, "band_gap_with_spin_orbit_eV": 0.0}, "ground_state": {"method": "r²SCAN+rVV10", "program": "dft", "energy_above_hull_meV_per_atom": 133, "band_gap_eV": 0.0, "band_gap_with_spin_orbit_eV": 0.0, "magnetic_order": "none"}, "notes_on_the_results": {"notes": ["When HSE06 is made self-consistent with spin–orbit coupling, there is still no gap."]}, "run_times": {"this_property": ["HSE06 single point with band energies (10 atoms, 54 k-points, bands at 11 k-points): 18 s on 16 vCPUs (AMD EPYC).", "r²SCAN+SOC single point with band energies (10 atoms, 90 k-points, with a search for the band edges over many further k-points): 25 s on 16 vCPUs (AMD EPYC).", "HSE06+SOC single point with band energies (10 atoms, 54 k-points, bands at 3 k-points): 2.2 min on 32 vCPUs (Intel Xeon).", "r²SCAN single point, 2 runs (10 atoms): 5 s (45 k-points) and 14 s (350 k-points) on 4 vCPUs (Intel Xeon).", "r²SCAN single point with band energies (10 atoms, 160 k-points, bands at 90 k-points): 9 s on 16 vCPUs (AMD EPYC).", "Together these used 87 vCPU-minutes."]}}